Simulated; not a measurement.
{"formula": "CaLaGaO4", "space_group": "Pnma", "property": "spin–orbit splittings at the band edges", "method": {"name": "r²SCAN with spin–orbit coupling", "program": "dft", "known_error": "In our tests on 11 semiconductors with no atom heavier than tellurium, r²SCAN's split-off energies were typically 5% under the measured ones (in Carrier and Wei, arXiv:cond-mat/0403409), while its gaps are usually too narrow, and its spin splittings have had only one test against measurement (Sakano et al., arXiv:1205.3005)."}, "notes": ["The bands, and so the gap, were made self-consistent with spin–orbit coupling, with no atom moved.", "The crystal has an inversion, which with time reversal keeps every level twofold, so no band's spins are split.", "Coordinates of k are in the reciprocal axes of the conventional cell.", "The remaining notes are on the crystal's structure and ground state.", "A measured crystal that otherwise matches it is reported with a distortion to a lower symmetry, which the calculated one lacks.", "The gap in r²SCAN is typically 20 to 30% too narrow, by our tests."], "caution": "The crystal's structure or ground state is in some doubt; see the notes after the results.", "structure": {"cell": {"a": 11.805, "b": 6.864, "c": 5.343}, "sites": [["Ca", "4a", 0, 0, 0], ["La", "4c", 0.2201, 0.25, 0.4874], ["Ga", "4c", 0.4107, 0.25, 0.9315], ["O", "4c", 0.0521, 0.25, 0.7263], ["O", "4c", 0.4098, 0.25, 0.271], ["O", "8d", 0.1611, 0.54, 0.2704]], "relaxed_in": "r²SCAN", "starting_structure": "a measured one from the Crystallography Open Database"}, "values": {"r²SCAN_gap_without_the_coupling_eV": 4.07, "r²SCAN_gap_with_the_coupling_eV": 4.07, "valence_top_at": "zone-boundary point k = (0.5, 0, 0.5)", "conduction_bottom_at": "Γ", "valence_spin_splitting_meV": 0, "valence_spin_splitting_coefficient_α_eV_Å": 0, "conduction_spin_splitting_meV": 0, "conduction_spin_splitting_coefficient_α_eV_Å": 0}, "ground_state": {"method": "r²SCAN", "program": "dft", "energy_above_hull_meV_per_atom": 0, "magnetic_order": "none"}, "notes_on_the_results": {"notes": ["Without the coupling, neither edge is a threefold level that lies clear of the other bands, so no split-off energy is given.", "The remaining notes are on the crystal's structure and ground state.", "The crystal's relaxation began in space group Pna2_1 with 28 atoms in the primitive cell, and ended within 0.03 Å of the higher symmetry of space group Pnma.", "Learned potentials relaxed some other structures of this formula and put them higher, and DFT didn't calculate them, so one may still be lower."]}, "run_times": {"this_property": ["r²SCAN+SOC single point with band energies (28 atoms, 24 k-points, with a search for the band edges over many further k-points): 15 min on 16 vCPUs (AMD EPYC)."]}}